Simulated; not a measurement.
{"fragment": "Ta(CH3)3Cl2", "formula": "TaC3H9Cl2", "covered_by": "Cl*, 12 in the cell, or 7.9 a nm²", "face": "TaSi₂(10-12)", "about": "Part of a network of reactions for the thermal atomic layer deposition of TaSi2 on itself. The slab was cut from the crystal at rev-vdW-DF2's lattice (a = 4.800, c = 6.586 Å), and is 7.6 Å thick, with its lowest 52% of atoms held and Si outermost. In rev-vdW-DF2 it had the lowest surface energy of 24 endings of 6 low-index faces that aren't polar, each in its smallest cell, at chemical potentials midway between those of the film's equilibria with its two neighbouring solids. In rev-vdW-DF2's tests of this slab with Cl, CO and an adatom, a finer k-mesh than the energies' moved an energy of adsorption by up to 0.009 eV (0.6%), a wider cell (where the site was the same) by 0.01 eV (0.7%), and more held layers by 0.06 eV (3.8%), where the percentages are of those energies' mean size.", "method": "Plane-wave PAW DFT in our DFT code. rev-vdW-DF2 made the structures and vibrations, from starts that learned potentials proposed, and r²SCAN+rVV10, optB88-vdW and RPBE are single points on those structures. optB88-vdW is close kin to rev-vdW-DF2, so their agreement shows little. RPBE has no dispersion, so it binds large fragments too weakly, to the slab and to each other. A star marks what is adsorbed. Energies are electronic, with no zero-point energy unless they say so. PET-MAD ran with D3 dispersion. The slab is Ta27Si60, with its lowest 45 atoms held, in a cell of 1.53 nm² by 27.5 Å, with a dipole correction. Its k-mesh is 2×2 shifted for structures and 3×3 shifted for energies, which are extrapolated from a Gaussian smearing of 0.2 eV. Each energy had a search for lower electronic states. rev-vdW-DF2's also tested for a magnet, and the other methods have spin only where it found one. In a bond or a structure the slab's atoms are marked (s) and the layer's (l), and z is from the slab's highest atom under the layer alone. Atoms count as bonded within 1.22 times the sum of their covalent radii plus 0.1 Å, and hollows of different stacking aren't told apart. Wavenumbers are with the slab held still, so by the reduced mass the stretch of a bond to one of its atoms is too low, by up to about half where that atom is much the lighter. The layer is held still too, so the stretch of a heavy atom's bond to one of its light atoms can be several times too low. The layer's copies are spectators, and whatever the equation names is added to them. Every structure has that same count, which stay whole on the slab but are arranged anew, and its energy is taken against the layer alone, as its own search arranged it, which needn't be the lowest way. What is added can squeeze the spectators into the rest of a small cell, which can cost more than on a wide face at this coverage. Only a metal atom that is added, bare or in a complex, may bond to spectators, and not if one of its ligands is their like. Any other bond to one counts as another species, and so as another step. Whether such a layer would form, or last at a process's temperature, isn't tested here.", "the_layer_alone_in_rev-vdW-DF2": {"copies_by_their_bonds": {"Cl to 1 Si and 1 Ta": 6, "Cl to 1 Si": 5, "Cl to 2 Ta": 1}, "it_rebuilds_the_face": "It moves atoms of the slab by up to about 1.3 Å."}, "known_errors": ["Against 9 binding energies of H, O and small molecules on Ru, Rh and Ir, derived from measurements, the mean absolute error was 0.33 eV (29% of the mean size) in rev-vdW-DF2, 0.49 (43%) in r²SCAN+rVV10, 0.33 (29%) in optB88-vdW and 0.29 (25%) in RPBE. In rev-vdW-DF2, all of them were too strong. RPBE's error is mostly that of NH₃ and two alkanes, which it binds too weakly or not at all. In rev-vdW-DF2, 7 differences between them of over 0.2 eV (0.61 on average) were 25% off, and 100% had the right sign. So rev-vdW-DF2 missed our pass mark (0.2 eV and 25%, with differences under 50% off and 85% right in sign). Trends between faces are barely tested. No measured case had a halogen, a precursor or a large ligand, or was on Mo or a compound.", "In all 26 whole reactions that were checked against tabulated enthalpies (of metal halides, carbonyls and RuO₄), all four methods put the way from the gaseous precursor to the film too far uphill, by a mean 1.6 to 1.9 eV a molecule (47% to 57% of the mean size). Their spread doesn't show this error, and how it's shared among the steps is unknown.", "That check is of clean faces. Among spectators only two values were checked, water's binding among O on Ru and CO's barrier to burning among O on Rh (with 0.44 of a layer, against the measured 0.5), and the mean absolute error was 0.18 eV (20% of the mean size) in rev-vdW-DF2, 0.33 (37%) in r²SCAN+rVV10, 0.18 (21%) in optB88-vdW and 0.27 (30%) in RPBE. These are too few for a pass.", "A lower arrangement may exist. A fragment that is no step's reactant has seldom had such a start.", "Of 161 random states and tops on covered faces, a search twice as long from another seed found one lower by over 0.1 eV for 29 (18%), by 1.12 eV at most, and only a higher one for 25. It found one for 1 of the 2 that had none.", "In 14 random cases with no spin in the narrower cells, VASP's r²SCAN+rVV10 gave the saddles' heights over their two ends within 0.008 eV of this program's on average (1.0% of their mean size), and 0.04 eV at worst."], "search": "The learned potential PET-MAD relaxed 112 starts, and then 96 changes to the lowest. The starts brought the free molecule down onto the layer or into a hole in it, or took its poses from the clean face, so a lower form may lie behind a barrier. Some were set aside, as it bonded to a spectator (19 starts); one of the slab's atoms left its site (15 starts). Another learned potential relaxed the lowest again. DFT relaxed 3 of the proposed structures.", "reaction": "Ta(CH3)3Cl2(g) → Ta(CH3)3Cl2*", "its_energy_eV": {"covered": {"rev-vdW-DF2": -0.42, "r²SCAN+rVV10": -0.46, "optB88-vdW": -0.58, "RPBE": 0.27, "range": "0.85 eV, 197% of their mean size (0.16 eV without RPBE)", "signs": "differ, but only by RPBE's"}, "clean": {"rev-vdW-DF2": -1.25, "r²SCAN+rVV10": -1.26, "optB88-vdW": -1.09, "RPBE": 0.88}}, "rise_from_the_clean_face_eV": {"rev-vdW-DF2": 0.83, "r²SCAN+rVV10": 0.8, "optB88-vdW": 0.5, "RPBE": -0.61, "range": "1.44 eV, 210% of their mean size (0.33 eV without RPBE)", "signs": "differ, but only by RPBE's"}, "in_rev-vdW-DF2": {"bonded": "it lies clear of the slab", "bonded_on_the_clean_face": "Ta to 3 Si and 3 Ta; C to 1 Si; C to 1 Ta; H to 1 Ta; Cl to 1 Ta (×2)", "bonds_to_the_slab_Å": "none, and the nearest contact is 3.43 Å", "own_bonds_Å": {"Ta1–C2": 2.14, "Ta1–C6": 2.14, "Ta1–C10": 2.16, "Ta1–Cl14": 2.32, "Ta1–Cl15": 2.33}, "bader_charge_e": 0.01, "bader_charges_e": {"Ta1": 2.27, "C2": -0.45, "C6": -0.44, "C10": -0.44, "Cl14": -0.55, "Cl15": -0.55}, "work_function_eV": {"the_layer_alone": 5.41, "with_it": 5.32}, "wavenumbers_cm-1": "8 19 24 26 29 61 70 80 96 118 134 172 181 197 221 247 334 346 474 502 513 524 629 631 644 660 669 1155 1160 1170 1367 1371 1373 1374 1380 1383 2910 2919 2925 2988 2992 2996 3028 3029 3033", "to_the_nearest_spectators_Å": ["H11–Cl(l) 2.88", "H5–Cl(l) 2.88", "H3–Cl(l) 3.09"], "structure_Å": "Ta1 0.00 0.00 5.17; C2 0.77 1.92 4.62; H3 1.87 1.95 4.59; H4 0.42 2.66 5.36; H5 0.38 2.23 3.64; C6 -0.38 -0.38 7.24; H7 0.49 -0.81 7.76; H8 -1.23 -1.08 7.34; H9 -0.67 0.56 7.74; C10 -0.58 -1.48 3.71; H11 -1.17 -1.02 2.90; H12 0.27 -2.04 3.29; H13 -1.25 -2.19 4.24; Cl14 2.12 -0.93 5.28; Cl15 -2.16 0.87 4.98; Cl(l) -3.28 -0.43 1.03; Cl(l) -1.57 2.53 1.54; Cl(l) 3.27 2.76 1.96"}, "notes": ["Ta(CH3)3Cl2* is bound differently on the clean face (Ta to 3 Si and 3 Ta; C to 1 Si; C to 1 Ta; H to 1 Ta; Cl to 1 Ta (×2)), so the two faces' values are of unlike states."], "notes_on_the_results": {"doubts": ["Ta(CH3)3Cl2*, with the layer, moves an atom of the slab by about 1.29 Å, so it doesn't simply lie on the face as that was cut."]}, "run_times": ["a search for a fragment's layers with the learned potential PET-MAD (108 atoms): 3,490 s on 16 vCPUs (AMD EPYC).", "anneals by molecular dynamics, and relaxations with a learned potential, and not DFT (99 atoms): 97 s on one shared H100.", "relaxations with a learned potential, and not DFT, 2 runs (99 to 114 atoms): 1 to 2 s each on one shared H100.", "rev-vdW-DF2 relaxation of a slab in our DFT code, 8 runs (99 to 114 atoms): 101 to 610 s each on 16 vCPUs (AMD EPYC, Intel Xeon).", "rev-vdW-DF2 single point on a slab in our DFT code, with a search for lower electronic states, 6 runs (99 to 114 atoms): 49 to 702 s each on 16 vCPUs (AMD EPYC, Intel Xeon).", "a search for a fragment's poses with the learned potential PET-MAD (102 atoms): 1,146 s on 16 vCPUs (AMD EPYC).", "a search for a fragment's poses among spectators with the learned potential PET-MAD (114 atoms): 847 s on 16 vCPUs (AMD EPYC).", "r²SCAN+rVV10 single point on a slab in our DFT code, with a search for lower electronic states, 3 runs (99 to 114 atoms): 298 to 391 s each on 16 vCPUs (AMD EPYC, Intel Xeon).", "optB88-vdW single point on a slab in our DFT code, with a search for lower electronic states, 3 runs (99 to 114 atoms): 103 to 114 s each on 16 vCPUs (AMD EPYC, Intel Xeon).", "RPBE single point on a slab in our DFT code, with a search for lower electronic states, 3 runs (99 to 114 atoms): 88 to 194 s each on 16 vCPUs (Intel Xeon).", "rev-vdW-DF2 force constants of an adsorbate by finite differences in our DFT code, 3 runs (114 atoms): 993 to 1,509 s each on 16 vCPUs (Intel Xeon)."]}